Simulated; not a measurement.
{"material": "amorphous MgSrO₂ on 4H-SiC", "family": "amorphous insulators on GaN and silicon carbide", "design": {"channel": "4H-SiC", "host": "Mg", "guest": "Sr", "share": 0.5, "nitrogen": 0}, "what": "band alignment of amorphous MgSrO₂ on 4H-SiC(0001)", "method": "The line-up is the mean of 10 stacks in r²SCAN, and the insulator's edges are the median of 6 vibrating cells in dielectric-dependent PBE0. All were quenched with the learned potential PET-MAD. The channel's edges are HSE06's, with spin–orbit coupling. The code is our DFT code, but for the channel's lattice and spin–orbit shift and the permittivity, which are VASP's. The interfaces are abrupt, with no interlayer. A stack has a gap if r²SCAN gives it over 0.3 eV at its one k-point. The others are averaged in, and the barriers are unsound if they are the majority. The optical permittivity is from r²SCAN in VASP.", "check_against_measurements": {"summary": "Barriers for holes were compared with 18 photoemission values from three groups, mostly of simple oxides on GaN. A change of insulator within one group's values was 0.63 eV off, against 1.03 eV for predicting no change, but among the metal oxides alone it was hardly better than predicting no change. Barriers for electrons failed the same check (1.6 eV off, no better than no change), and oxynitrides, the interface's own dipole and the other properties are unchecked.", "properties": {"barrier for holes": {"bar": "missed, with an error in a change of 0.63 eV, where 0.5 was allowed and predicting no change gives 1.03", "least_change_taken_as_resolved": "0.65 eV"}}, "failed": {"barrier for electrons": "an error in a change of 1.63 eV, against a bar of 0.50 and 1.60 for predicting no change"}}, "known_limit": "Against 12 measured cases on GaN and SiC, ten of this method's conduction edges were within about 0.8 eV, as often high as low. MgO's was about 3 eV too low, and that of an oxide of Al and Ti 1.5 eV too high. So a change in the barrier for electrons between insulators was no better than predicting none.", "caveats": ["By our own rule, a cell is partly crystallised if its cations' strongest Bragg peak is over half a perfect crystal's. Glassy ones have 0.15 to 0.4 of it, and some lie between.", "The hybrid's gaps of these glasses can miss those of real films by about 2 eV either way. Silica's is 9.9 eV against a measured 8.9 (Afanas'ev and Stesmans, 2000), and MgO's barriers on GaN are 2.3 eV for holes and 0.1 for electrons, against a measured 1.2 and 2.8 (Supardan and colleagues, 2019)."], "percent_of_stacks_with_a_gap": 100.0, "channel_gap_ev": 3.137, "values": {"electron_barrier_ev": -0.439, "hole_barrier_ev": 2.223, "insulator_gap_ev": 4.921, "density_g_cm3": 3.736, "optical_permittivity": 3.114}, "standard_errors_of_sampling": {"electron_barrier_ev": 0.218, "hole_barrier_ev": 0.206, "insulator_gap_ev": 0.093, "density_g_cm3": 0.022, "optical_permittivity": 0.011}, "partly_crystallised_but_counted_with_the_rest": {"stacks": "0 of 10", "cells_of_the_glass": "0 of 6"}, "definitions": "The barrier for holes is the channel's valence edge less the insulator's, and that for electrons is the insulator's conduction edge less the channel's. By our own rule, the glass's valence edge passes over one filled level for every 20 anions, which in oxides usually puts it 0.2 to 0.7 eV under the highest, and with nitrogen can put it further. Its conduction edge passes over up to as many empty levels that are spread over fewer than ten atoms.", "run_times": ["r²SCAN and HSE06 on the channel's crystal in our DFT code (8 atoms): 8 s on 16 vCPUs (Intel Xeon).", "melt, quench and vibrations of the glass with PET-MAD, 6 runs (116 atoms): 2,060 to 2,735 s each on 4 vCPUs (AMD EPYC).", "r²SCAN relaxation of the glass in our DFT code, 6 runs (116 atoms): 131 to 851 s each on 16 vCPUs (AMD EPYC).", "levels of the glass in our DFT code, once with HSE06 and twice with dielectric-dependent PBE0, 6 runs (116 atoms): 345 to 571 s each on 16 vCPUs (AMD EPYC, Intel Xeon).", "melt and quench of the insulator on the channel with PET-MAD, 10 runs (288 atoms): 709 to 2,894 s each on 16 vCPUs (AMD EPYC, Intel Xeon).", "r²SCAN relaxation of the stack in our DFT code, 10 runs (384 atoms): 237 to 1,064 s each on 16 vCPUs (AMD EPYC, Intel Xeon)."]}